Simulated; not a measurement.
{"formula": "Rb2BiMoO4(PO4)", "space_group": "Ibca", "property": "surface energy and band edges", "of": {"face": "(0 1 1)", "termination": "Rb, with BiO at 0.76 Å beneath it as cut"}, "method": {"name": "r²SCAN on a slab, with HSE06 for the band edges that are marked so", "program": "dft", "known_error": "In our tests on ten faces, ionisation energies were on average 0.4 eV off in HSE06 and 0.8 in r²SCAN, and up to 1.1 and 1.7 too low (MgO), and seven faces' affinities 0.3 and 0.4 eV off on average, and up to 0.9 and 1.2; the surface energy is untested."}, "notes": ["The cut breaks 11.7 Rb–O (2.87 to 3.24 Å) and 7.0 Bi–O (2.44 to 2.57 Å) bonds per nm², for the two new faces together.", "The slab is bare and stoichiometric. A learned potential (PET-OMat) chose its cut and starting positions, from which r²SCAN relaxed it, with its middle held. A reconstruction may have been missed.", "The remaining notes are on the crystal's structure and ground state.", "With spin–orbit coupling a gap in r²SCAN is usually too narrow, so it needn't be nearer the real one than the gap without."], "caution": "The crystal's structure or ground state is in some doubt; see the notes after the results.", "structure": {"cell": {"a": 7.096, "b": 12.512, "c": 20.505}, "sites": [["Rb", "16f", 0.0352, 0.0829, 0.1572], ["Bi", "8d", 0.25, 0.3313, 0], ["Mo", "8e", 0, 0.25, 0.3371], ["P", "8d", 0.25, 0.0728, 0], ["O", "16f", 0.0604, 0.1397, 0.7885], ["O", "16f", 0.0814, 0.15, 0.0101], ["O", "16f", 0.2012, 0.2175, 0.3859], ["O", "16f", 0.224, 0.0008, 0.5594]], "relaxed_in": "r²SCAN", "starting_structure": "a calculated one from the Materials Project", "slab": {"atoms": 104, "thickness_A": 21.4, "surface_cell": {"a": 7.1, "b": 12.52, "gamma": 73.5}}}, "values": {"surface_energy_J_per_m2": 0.39, "ionisation_energy_eV": 5.5, "electron_affinity_eV": 1.62, "ionisation_energy_hse06_eV": 6.08, "electron_affinity_hse06_eV": 1.33, "gap_at_face_eV": 3.88, "tensile_surface_stress_averaged_over_directions_N_per_m": 0.2, "outer_atoms_move_out_from_slab_middle_A": {"Rb": -0.4}}, "ground_state": {"method": "r²SCAN", "program": "dft", "energy_above_hull_meV_per_atom": 0, "magnetic_order": "none"}, "notes_on_the_results": {"notes": ["The values leave out spin–orbit coupling, which takes the crystal's gap from 3.88 to 3.61 eV, and can move both band edges.", "The remaining notes are on the crystal's structure and ground state.", "The ground state's band edges weren't searched for again with spin–orbit coupling, so its gap with that may be too wide.", "Without spin–orbit coupling, a wide gap in r²SCAN of an oxide of Bi is typically within about 10% of the measured edge of absorption."]}, "run_times": {"this_property": ["The learned potential PET-OMat, first guess at the structure, which DFT may not use (52 atoms): 14 s on 4 vCPUs (AMD EPYC).", "The learned potential PET-OMat, screening and relaxations of candidate slabs, 4 runs: from 4.2 min (at most 128 atoms, 1 face) to 22 min (at most 200 atoms, 6 faces) on 16 vCPUs (AMD EPYC), summing to 49 min.", "r²SCAN relaxation in a fixed cell, 6 runs (cell with vacuum): from 16 s (52 atoms, 6 k-points, 5 steps) to 3.6 min (104 atoms, 9 k-points, 9 steps) on 16 vCPUs, summing to 9.0 min.", "r²SCAN single point, 10 runs: from 10 s (52 atoms, 18 k-points) to 2.9 min (156 atoms, 4 k-points, cell with vacuum) on 16 vCPUs, summing to 6.3 min.", "r²SCAN single point, 2 runs (52 atoms, 2 k-points, cell with vacuum): 43 to 57 s each on 4 vCPUs (Intel Xeon).", "r²SCAN single point with band energies, 3 runs (cell with vacuum): from 71 s (104 atoms, 6 k-points, bands at 14 k-points) to 7.0 min (156 atoms, 4 k-points, bands at 14 k-points) on 16 vCPUs, summing to 11 min.", "r²SCAN single point with band energies (52 atoms, 9 k-points, bands at 1 k-point): 33 s on 4 vCPUs (Intel Xeon).", "HSE06 single point with band energies (52 atoms, 9 k-points, bands at 2 k-points): 30 s on 32 vCPUs (AMD EPYC).", "HSE06 single point, 3 runs (cell with vacuum): from 40 s to 79 s (both of those: 52 atoms, 2 k-points) on 16 vCPUs, summing to 2.8 min.", "Together these used 21 vCPU-hours.", "These runs were for 3 cuts of its faces together."]}}